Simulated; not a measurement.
{"formula": "CaSc", "space_group": "P4/nmm", "property": "electric field gradients and quadrupole couplings", "method": {"name": "r²SCAN", "program": "dft", "known_error": "In our tests on 74 crystals, none a known magnet or with a U, 83 quadrupole couplings lay typically 10% from the measured ones, but small ones can be far off, and in four salts with nearly degenerate d orbitals Fe's Mössbauer splittings were mostly 1.6 to 3 times too large."}, "notes": ["The gradients are for atoms at rest. Vzz is the tensor's principal value of largest size. A coupling is the size of eQVzz/h, for the isotope's tabulated quadrupole moment Q (Stone, IAEA, INDC(NDS)-0833, 2021).", "The gradients are those of the magnetic state, whose order, uneven filling of the orbitals or slight distortion can give a site a gradient or an asymmetry that the structure's symmetry forbids. Where it makes a site's atoms differ, the largest is given. An NQR line leaves out the hyperfine field of that order, which would split it.", "The remaining notes are on the crystal's structure and ground state.", "r²SCAN can give a metal moments that are too large, or that the real one lacks, and can choose the wrong order."], "caution": "Some of these results are doubtful; see the notes after them.", "structure": {"origin_choice": 2, "cell": {"a": 3.701, "c": 9.6}, "sites": [["Ca", "2c", 0.25, 0.25, 0.1568], ["Sc", "2c", 0.25, 0.25, 0.5896]], "relaxed_in": "r²SCAN", "starting_structure": "a calculated one from the Alexandria database"}, "values": {"sites": {"Ca": {"Vzz_1e21_V_per_m2": -0.96, "asymmetry": 0.0, "isotope": "43Ca", "quadrupole_coupling_size_MHz": 0.947, "highest_NQR_line_MHz": 0.203}, "Sc": {"Vzz_1e21_V_per_m2": 1.77, "asymmetry": 0.0, "Vzz_axis": "along c", "isotope": "45Sc", "quadrupole_coupling_size_MHz": 9.41, "highest_NQR_line_MHz": 2.02}}}, "ground_state": {"method": "r²SCAN", "program": "dft", "energy_above_hull_meV_per_atom": 132, "magnetic_order": "ferromagnetic"}, "notes_on_the_results": {"notes": ["At Ca, a coarser mesh of k-points may change the gradient by up to a quarter, or by 0.04 × 10²¹ V/m² where it is small."]}, "run_times": {"this_property": ["r²SCAN single point with electric field gradients, 2 runs (4 atoms, spin-polarised): 22 s (2,904 k-points) and 2.2 min (7,744 k-points) on 16 vCPUs (Intel Xeon)."]}}